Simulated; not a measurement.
{"formula": "NiCO3", "space_group": "Pnma", "property": "Bader charges", "method": {"name": "r²SCAN+U (U = 2.4 eV on Ni), with Bader's analysis of the density", "program": "our DFT code", "known_error": "In our tests on over 100 crystals, our DFT code's and VASP's mean charges of an element differed by 0.01 e in the median, and by about 0.3 e at most, in perchlorates, where our DFT code's match a calculation with all the electrons."}, "notes": ["A Bader charge is not an oxidation state: in a salt it's usually smaller, and in an alloy it also counts how the atoms share the space.", "Our own script averages the atoms' charges, and gives any maximum of the density on a bond between two like atoms of a non-metal or metalloid to those atoms.", "The remaining notes are on the crystal's structure and ground state.", "In our tests on oxides of divalent Mn or Ni, the gap in r²SCAN with a U was mostly too narrow, by up to 1.8 eV.", "r²SCAN+U can choose the wrong magnetic order, or give one to a crystal that really has none."], "structure": {"cell": {"a": 5.804, "b": 7.394, "c": 4.357}, "sites": [["Ni", "4a", 0, 0, 0], ["C", "4c", 0.1335, 0.25, 0.4972], ["O", "4c", 0.0512, 0.25, 0.2249], ["O", "8d", 0.1808, 0.0995, 0.6317]], "relaxed_in": "r²SCAN+U (U = 2.4 eV on Ni)", "starting_structure": "a calculated one from the Open Quantum Materials Database"}, "values": {"mean_charges_e": {"Ni": 1.43, "C": 2.39, "O": -1.27}, "mean_basin_volumes_Å3": {"Ni": 8.9, "C": 2.8, "O": 11.7}}, "ground_state": {"method": "r²SCAN+U", "program": "our DFT code", "energy_above_hull_meV_per_atom": 56, "magnetic_order": "antiferromagnetic"}, "notes_on_the_results": {"notes": ["The remaining notes are on the crystal's structure and ground state.", "The crystal lies 56 meV per atom above another structure of this formula, a measured one (COD 9007712) in space group R-3c."]}, "run_times": {"this_property": ["Our DFT code, r²SCAN+U single point with Bader charges (20 atoms, 200 k-points, spin-polarised): 36 s on 16 vCPUs (AMD EPYC)."]}}